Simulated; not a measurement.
{"formula": "KTcBrCl6", "space_group": "C2", "property": "effective masses", "method": {"name": "r²SCAN+rVV10 without spin–orbit coupling or phonons, as the bare bands' conductivity masses, averaged over each edge's carriers at 300 K", "program": "The DFT code and BoltzTraP2 26.3.1"}, "notes": ["A carrier's mass is the harmonic mean over directions.", "The distance to the next band is the least at one k-point, among the states within 0.1 eV of the edge.", "The moments are held in their order, which a real crystal may have lost at 300 K. Another order, even of nearly the same energy, can halve or double a heavy mass.", "Values are capped at 50 mₑ. A heavier mass is only rough, and the interpolation's noise can make it far too light.", "The remaining notes are on the crystal's structure and ground state.", "Without a U, the gap in r²SCAN+rVV10 of a compound with moments on an open d shell can be several times too narrow.", "r²SCAN+rVV10 can choose the wrong magnetic order, or give one to a crystal that really has none."], "caution": "Some of these results are doubtful; see the notes after them.", "values": {"electron_mass_mₑ": "over 50", "electron_masses_by_direction_mₑ": {"at 14° from [101]": "over 50", "at 3° from [10−1]": "over 50", "along b": "over 50"}, "electron_density_of_states_mass_mₑ": 20, "effective_density_of_conduction_states_at_300_K_per_cm3": 2.3e+21, "distance_to_the_next_conduction_band_of_its_spin_eV": 0.19, "hole_mass_mₑ": 23, "hole_masses_by_direction_mₑ": {"at 13° from [10−1]": 9.7, "at 4° from [101]": 41, "along b": "over 50"}, "hole_density_of_states_mass_mₑ": 15, "effective_density_of_valence_states_at_300_K_per_cm3": 1.5e+21, "distance_to_the_next_valence_band_of_its_spin_eV": 0.01}, "structure": {"cell": {"a": 7.74, "b": 13.142, "c": 5.919, "beta": 116.23}, "sites": [["K", "2a", 0, 0, 0], ["Tc", "2a", 0, 0.6587, 0], ["Br", "2b", 0, 0.293, 0.5], ["Cl", "4c", 0.1557, 0.7974, 0.3067], ["Cl", "4c", 0.1826, 0.5383, 0.2887], ["Cl", "4c", 0.2326, 0.6787, 0.8559]], "relaxed_in": "r²SCAN+rVV10", "starting_structure": "a calculated one from the Alexandria database"}, "ground_state": {"method": "r²SCAN+rVV10", "program": "dft", "energy_above_hull_meV_per_atom": 72, "magnetic_order": "antiferromagnetic"}, "notes_on_the_results": {"notes": ["Electrons: 74 mₑ at 14° from [101], 280 at 3° from [10−1] and 430 along b, with a harmonic mean of 150. Their density-of-states mass, with all bands and valleys, is 20.1 mₑ. At the edge's own wavevector, the next band of its spin lies 0.25 eV higher. Among the states within 0.1 eV of the edge, that vertical distance falls to about 0.19 eV.", "Holes: 9.69 mₑ at 13° from [10−1], 40.9 at 4° from [101] and 390 along b, with a harmonic mean of 23.0. Their density-of-states mass, with all bands and valleys, is 15.4 mₑ. At the edge's own wavevector, the next band of its spin lies 0.10 eV lower. Among the states within 0.1 eV of the edge, that vertical distance falls to about 0.01 eV.", "The magnetic cell is twice as large as the crystal's primitive cell. That folds the bands, so the next band can be the same one, brought from another wavevector.", "The remaining notes are on the crystal's structure and ground state.", "Started from a learned potential's guess instead, DFT relaxes the crystal into another form, with space group C2 and 31.49 Å³ per atom, which is 6 meV per atom lower, and which the energy above the hull doesn't count."], "on_the_method": {"known_error": "We have no test on magnets or on bands as narrow as its electrons' and holes', whose masses depend strongly on the functional, and whose real carriers often hop as small polarons."}}, "run_times": {"this_property": ["r²SCAN+rVV10 single point with band energies, 5 runs (18 atoms, 81 k-points, spin-polarised): from 43 s (bands at 2 k-points) to 3.1 min (bands at 320 k-points) on 16 vCPUs (Intel Xeon), summing to 8.9 min.", "BoltzTraP2, band interpolation and Boltzmann transport (18 atoms, 12 bands, 176 irreducible k-points): 4 s on 4 vCPUs (Intel Xeon).", "Together these used 2.4 vCPU-hours."]}}